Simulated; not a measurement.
{"material": "amorphous SiO₂/largely crystalline HfO₂ with an oxide layer of 50% La and 50% Pr", "family": "dipole layers between amorphous silica and largely crystalline hafnia", "design": {"dopant": "Pr", "codopant": "La", "share": 50}, "added_cations_1e14_per_cm2": {"La": 3.63, "Pr": 3.63}, "method": "Learned potentials made this structure. NEP89 quenched the two films, and PET-MAD relaxed them, and then, with every mass set to 25 u, melted the middle of the stack at 5000 K, held it at 3200 K for 4.5 ps, cooled it to 1400 K in 9 ps and then to 100 K, and relaxed it. r²SCAN in our DFT code at 500 eV (PAW, Γ point, dipole correction) then relaxed it for up to 12 steps, towards 0.12 eV/Å. Atoms tagged 0 stayed where the potentials put them, and those tagged 2 moved as one body. The undoped stacks' and crystalline oxides' values were calculated beforehand in our DFT code, with the same PAW files. A threshold shift is the vacuum step of a blank, which is the same stack with a layer of HfO₂, less this stack's. The learned potential is poor for open 4f shells, so it melted La in place of Pr, and only the DFT relaxation tells the two apart. There Pr is trivalent, with its 4f electrons held in the core, so their levels are left out of the gap.", "check_against_measurements": "This method missed its check: for six elements, differences between mean shifts were 0.32 V off, where 0.25 was allowed and predicting no change gives 0.44. That supports a large change's direction, and not its size. The other quantities are unchecked. No measured shift was compared for Pr.", "limits": "There is no silicon channel, gate metal or fixed charge, and the layer was put at the interface by hand. The potentials have no explicit long-range electrostatics. PET-MAD's energies favour large dipoles more than r²SCAN's do, so it probably exaggerates differences between layers. The slab's free faces can set its gap. The melt's height is fixed by an assumed volume for each oxide, which the added thickness mostly repeats.", "note": "This is one small glass. Its step scatters from glass to glass by 0.6 to 1.2 V, depending on the layer, so only the mean of many is a prediction. A state's shares are as our DFT code divides it among the atoms, and another division would give other shares.", "caution": "Some of these results are doubtful; see the notes after them.", "zero_of_the_shifts": "The blank only adds HfO₂ to HfO₂, which should shift nothing, yet its vacuum step lies 0.26 ± 0.05 V from that of the stack with no layer, for an unknown cause. So the zero of these shifts is unsure by about that much, and those from the blank were mostly more negative than the measured ones.", "threshold_shift_of_all_cells_V": {"mean": -0.665, "standard_error": 0.074, "cells": 126, "mean_from_the_stack_with_no_layer": -0.4}, "r2SCAN": {"vacuum_step_hafnia_less_silica_eV": -0.25, "slab_gap_eV": 4.1, "highest_filled_state_shares": {"O": 0.93, "Si": 0.01, "Hf": 0.03, "La": 0.0, "Pr": 0.02}, "lowest_empty_state_shares": {"O": 0.41, "Si": 0.04, "Hf": 0.05, "La": 0.28, "Pr": 0.22}, "threshold_shift_V": -0.297, "largest_force_left_eV_per_angstrom": 1.106, "dopants": {"La": {"effective_coordination_number": 5.8, "oxygen_bond_angstrom": 2.449, "share_of_its_oxygens_on_Si": 0.36, "share_of_its_oxygens_on_Hf": 0.5}, "Pr": {"effective_coordination_number": 5.58, "oxygen_bond_angstrom": 2.425, "share_of_its_oxygens_on_Si": 0.45, "share_of_its_oxygens_on_Hf": 0.45}}, "Si_O_Si_bridges": 43, "oxygens_on_one_Si": 10, "O_O_bonds": 0}, "structure_from_the_learned_potentials": {"cell_angstrom": [10.5, 10.5, 29.0], "elements": "O O Si Si O O O O O Si O O O Si Si Si O O Si O Si O O Si O Si O Si O O O O O O O Si Si O Si O Si Si Si O O O Si Si O Si O O O O Si O O Si O O O O O O Si O O O O O Si O Hf O O O O Hf Hf Hf O O O O O Hf O Hf O Hf O O O O Hf Hf O O Hf O O O Hf Hf Hf O O O O Hf O O Hf O O Hf Hf O O O O O O O O Hf O Hf O O O O Hf O O O Hf Hf O Hf O O Hf O La O O O O O O Pr O La Pr O La Pr O O La O O Pr", "tags": "01011100010100111110101100111011011000000010000101000001101110110101001122121222111121212111222212121112122211222112112212211112111212212221121211111111111111111111", "positions_angstrom": [[4.548, 9.423, 6.142], [9.824, 3.436, 9.239], [1.286, 8.733, 8.751], [0.513, 2.407, 9.673], [9.057, 5.125, 17.606], [3.592, 0.877, 10.512], [8.358, 1.677, 8.312], [8.595, 7.397, 7.606], [8.01, 4.345, 7.417], [5.246, 6.626, 9.937], [7.079, 8.586, 5.652], [0.021, 1.266, 10.768], [4.397, 6.359, 8.529], [4.321, 5.8, 7.032], [3.47, 6.472, 12.573], [3.199, 0.918, 12.095], [8.778, 8.591, 9.872], [6.343, 5.451, 10.394], [7.841, 5.69, 11.038], [0.946, 1.65, 8.294], [9.363, 7.309, 9.021], [2.76, 8.645, 8.064], [5.968, 1.449, 9.564], [5.53, 1.352, 13.684], [8.089, 6.135, 5.426], [7.242, 4.876, 6.073], [7.043, 9.645, 11.744], [4.414, 1.978, 9.627], [2.363, 7.515, 13.092], [6.336, 0.711, 5.17], [2.919, 2.471, 12.485], [4.227, 6.954, 11.156], [6.229, 2.314, 7.21], [4.614, 6.298, 13.719], [4.811, 2.192, 14.875], [0.662, 1.818, 6.683], [0.393, 9.435, 6.076], [3.767, 2.085, 8.144], [6.037, 2.273, 5.612], [2.039, 2.406, 6.108], [8.977, 3.139, 7.881], [6.831, 1.205, 8.21], [0.592, 10.297, 11.383], [0.237, 0.528, 5.777], [6.647, 10.227, 7.589], [4.456, 2.57, 5.471], [3.451, 2.866, 6.727], [7.424, 8.452, 10.774], [1.895, 8.942, 5.634], [2.895, 3.634, 11.345], [9.952, 2.892, 6.598], [6.951, 3.549, 5.1], [3.434, 4.455, 7.009], [9.718, 8.455, 5.483], [8.378, 7.651, 6.018], [4.208, 3.409, 10.383], [1.626, 3.334, 10.367], [3.227, 8.516, 6.49], [8.878, 5.987, 9.817], [1.846, 0.095, 12.388], [6.243, 2.191, 12.537], [3.613, 6.975, 6.162], [9.066, 2.78, 13.881], [6.209, 7.95, 9.79], [6.135, 9.835, 6.092], [7.186, 4.921, 14.138], [0.512, 7.299, 8.928], [7.72, 7.158, 11.838], [0.296, 9.447, 7.689], [5.799, 5.492, 6.466], [8.608, 4.336, 13.69], [1.262, 9.487, 10.157], [1.393, 0.153, 22.37], [5.228, 8.907, 21.891], [1.139, 8.866, 18.325], [0.024, 0.157, 23.843], [6.256, 9.338, 18.075], [9.23, 1.902, 23.47], [1.392, 7.153, 22.369], [9.23, 8.901, 23.473], [3.526, 5.439, 18.104], [7.804, 7.876, 15.243], [6.274, 5.269, 18.045], [1.06, 1.775, 18.287], [5.273, 7.156, 23.849], [7.56, 3.584, 18.211], [8.085, 0.152, 23.898], [5.052, 5.416, 19.694], [2.505, 1.903, 22.086], [10.151, 5.407, 19.764], [3.902, 0.17, 19.905], [1.122, 0.136, 20.237], [0.025, 7.156, 23.843], [8.084, 3.653, 23.897], [3.977, 8.902, 23.474], [6.641, 7.153, 22.375], [8.937, 9.243, 18.107], [10.477, 5.409, 21.886], [2.363, 0.084, 18.568], [7.753, 1.903, 22.087], [9.749, 5.282, 14.439], [3.614, 8.808, 18.169], [0.135, 5.221, 16.314], [1.392, 3.653, 22.369], [5.057, 8.88, 19.75], [8.084, 7.152, 23.9], [5.273, 0.155, 23.848], [7.754, 5.404, 22.086], [2.399, 0.262, 16.474], [2.353, 3.655, 18.444], [7.755, 8.902, 22.087], [5.273, 3.655, 23.849], [3.977, 5.402, 23.475], [9.08, 3.68, 19.807], [1.136, 3.64, 20.137], [3.978, 1.902, 23.476], [4.941, 1.994, 19.805], [3.832, 7.126, 20.076], [10.478, 8.907, 21.886], [5.227, 5.408, 21.892], [7.131, 3.329, 16.354], [0.024, 3.654, 23.841], [2.832, 3.654, 23.897], [6.364, 3.657, 20.141], [6.392, 0.1, 20.314], [10.206, 1.928, 19.785], [6.327, 7.206, 20.078], [6.642, 0.152, 22.375], [9.134, 7.11, 19.624], [3.826, 3.719, 19.95], [6.305, 1.75, 18.306], [2.833, 0.153, 23.898], [2.413, 7.16, 18.697], [10.477, 1.908, 21.884], [2.506, 8.903, 22.083], [9.108, 0.203, 20.188], [9.229, 5.403, 23.471], [6.641, 3.653, 22.375], [5.226, 1.908, 21.891], [7.7, 0.213, 18.747], [0.803, 7.017, 15.892], [2.832, 7.153, 23.896], [10.199, 8.901, 19.745], [2.505, 5.403, 22.085], [7.648, 7.323, 17.706], [4.571, 9.007, 15.38], [6.596, 0.304, 14.351], [8.523, 4.593, 12.007], [3.613, 1.995, 18.131], [4.354, 0.326, 13.047], [8.925, 1.766, 18.049], [9.713, 7.947, 14.115], [9.888, 9.714, 12.238], [2.309, 8.736, 15.17], [6.024, 8.378, 13.825], [1.109, 7.146, 20.272], [8.247, 1.176, 12.371], [5.499, 4.418, 15.405], [1.354, 3.659, 16.453], [1.034, 5.528, 18.279], [0.256, 1.339, 16.064], [2.814, 5.031, 12.093], [0.155, 9.863, 15.025], [4.944, 0.445, 16.511]]}, "structure_after_r2SCAN": {"cell_angstrom": [10.5, 10.5, 29.0], "elements": "O O Si Si O O O O O Si O O O Si Si Si O O Si O Si O O Si O Si O Si O O O O O O O Si Si O Si O Si Si Si O O O Si Si O Si O O O O Si O O Si O O O O O O Si O O O O O Si O Hf O O O O Hf Hf Hf O O O O O Hf O Hf O Hf O O O O Hf Hf O O Hf O O O Hf Hf Hf O O O O Hf O O Hf O O Hf Hf O O O O O O O O Hf O Hf O O O O Hf O O O Hf Hf O Hf O O Hf O La O O O O O O Pr O La Pr O La Pr O O La O O Pr", "tags": "01011100010100111110101100111011011000000010000101000001101110110101001122121222111121212111222212121112122211222112112212211112111212212221121211111111111111111111", "positions_angstrom": [[4.548, 9.423, 6.142], [9.81, 3.426, 9.237], [1.286, 8.733, 8.751], [0.475, 2.381, 9.67], [8.645, 5.636, 17.463], [3.53, 0.94, 10.49], [8.358, 1.677, 8.312], [8.595, 7.397, 7.606], [8.01, 4.345, 7.417], [5.266, 6.619, 9.911], [7.079, 8.586, 5.652], [0.019, 1.217, 10.759], [4.397, 6.359, 8.529], [4.321, 5.8, 7.032], [3.331, 6.53, 12.453], [3.147, 1.031, 12.057], [8.759, 8.561, 9.886], [6.35, 5.417, 10.266], [7.853, 5.57, 10.922], [0.946, 1.65, 8.294], [9.363, 7.301, 9.016], [2.76, 8.645, 8.064], [5.935, 1.438, 9.544], [5.559, 1.5, 13.639], [8.089, 6.135, 5.426], [7.242, 4.876, 6.073], [7.149, 9.441, 11.997], [4.407, 2.006, 9.623], [2.33, 7.708, 12.839], [6.336, 0.711, 5.17], [2.826, 2.569, 12.444], [4.26, 6.949, 11.135], [6.229, 2.314, 7.21], [4.372, 6.345, 13.686], [4.762, 2.469, 14.676], [0.662, 1.818, 6.683], [0.393, 9.435, 6.076], [3.767, 2.085, 8.144], [6.037, 2.273, 5.612], [2.039, 2.406, 6.108], [8.977, 3.139, 7.881], [6.831, 1.205, 8.21], [0.627, 10.253, 11.316], [0.237, 0.528, 5.777], [6.647, 10.227, 7.589], [4.456, 2.57, 5.471], [3.451, 2.866, 6.727], [7.446, 8.369, 10.839], [1.895, 8.942, 5.634], [2.834, 3.694, 11.266], [9.952, 2.892, 6.598], [6.951, 3.549, 5.1], [3.434, 4.455, 7.009], [9.718, 8.455, 5.483], [8.378, 7.651, 6.018], [4.193, 3.448, 10.373], [1.603, 3.334, 10.287], [3.227, 8.516, 6.49], [8.893, 5.937, 9.726], [1.821, 0.157, 12.392], [6.461, 2.071, 12.475], [3.613, 6.975, 6.162], [9.023, 2.928, 13.948], [6.207, 7.969, 9.845], [6.135, 9.835, 6.092], [6.778, 4.689, 13.54], [0.512, 7.299, 8.928], [7.771, 7.006, 11.778], [0.296, 9.447, 7.689], [5.799, 5.492, 6.466], [8.348, 4.362, 13.496], [1.394, 9.522, 10.118], [0.92, 0.552, 22.034], [4.755, 9.306, 21.555], [0.66, 9.246, 18.002], [-0.448, 0.556, 23.507], [5.747, 9.746, 17.748], [8.757, 2.302, 23.135], [0.919, 7.552, 22.033], [8.757, 9.3, 23.137], [3.09, 5.828, 17.783], [7.097, 7.798, 15.058], [5.811, 5.531, 17.67], [0.624, 2.201, 17.999], [4.8, 7.555, 23.513], [7.211, 3.965, 17.954], [7.612, 0.552, 23.563], [4.578, 5.776, 19.346], [2.032, 2.302, 21.751], [9.717, 5.836, 19.442], [3.419, 0.588, 19.557], [0.643, 0.535, 19.902], [-0.448, 7.555, 23.508], [7.612, 4.053, 23.562], [3.504, 9.301, 23.138], [6.168, 7.552, 22.039], [8.452, 9.62, 17.795], [10.004, 5.808, 21.55], [1.856, 0.481, 18.231], [7.28, 2.302, 21.751], [9.226, 5.58, 14.229], [3.144, 9.243, 17.867], [-0.361, 5.628, 16.074], [0.919, 4.052, 22.034], [4.56, 9.285, 19.428], [7.611, 7.551, 23.564], [4.8, 0.554, 23.512], [7.281, 5.803, 21.75], [1.822, 0.599, 16.109], [1.899, 4.035, 18.116], [7.282, 9.302, 21.751], [4.8, 4.054, 23.513], [3.504, 5.802, 23.139], [8.641, 4.07, 19.512], [0.68, 4.066, 19.8], [3.505, 2.301, 23.14], [4.502, 2.378, 19.441], [3.369, 7.52, 19.741], [10.005, 9.307, 21.551], [4.754, 5.807, 21.556], [7.253, 3.846, 16.045], [-0.448, 4.054, 23.506], [2.359, 4.053, 23.562], [5.9, 4.049, 19.833], [5.912, 0.526, 19.964], [9.756, 2.306, 19.489], [5.849, 7.583, 19.696], [6.169, 0.551, 22.04], [8.666, 7.531, 19.41], [3.362, 4.086, 19.609], [5.879, 2.187, 17.91], [2.36, 0.552, 23.562], [1.968, 7.564, 18.361], [10.004, 2.307, 21.549], [2.033, 9.303, 21.747], [8.623, 0.587, 19.876], [8.756, 5.802, 23.136], [6.168, 4.053, 22.039], [4.753, 2.308, 21.555], [7.231, 0.599, 18.413], [0.263, 7.41, 15.492], [2.359, 7.552, 23.561], [9.722, 9.296, 19.425], [2.032, 5.803, 21.749], [7.136, 7.676, 17.501], [3.837, 9.248, 15.111], [6.34, 0.363, 14.52], [8.555, 4.449, 11.827], [3.166, 2.372, 17.751], [4.349, 0.503, 12.972], [8.496, 2.134, 17.785], [9.0, 8.028, 13.887], [10.029, 9.482, 12.133], [1.654, 9.232, 14.634], [5.409, 8.576, 13.688], [0.661, 7.536, 19.936], [8.452, 0.956, 12.769], [5.331, 4.721, 15.236], [0.856, 4.08, 16.169], [0.612, 5.967, 17.938], [-0.395, 1.854, 15.791], [2.66, 5.118, 11.948], [-0.843, 10.411, 14.603], [4.381, 0.668, 16.254]]}, "notes_on_the_results": {"known_limit": "Where our DFT code holds a lanthanide's 4f shell in the core, it uses pslibrary's PAW files with an added f projector. That projector was set by agreement with VASP, so a repeat in VASP isn't wholly independent. "}, "run_times": ["melt and quench of 2 cells with the learned potential PET-MAD, 64 runs (164 atoms): 2,612 to 6,873 s each on 4 vCPUs (AMD EPYC, Intel Xeon).", "r²SCAN relaxation in our DFT code, 126 runs (164 atoms): 172 to 1,145 s each on 16 vCPUs (AMD EPYC, Intel Xeon).", "HSE06 single point in our DFT code, 4 runs (164 atoms): 485 to 807 s each on 16 vCPUs (AMD EPYC, Intel Xeon)."]}